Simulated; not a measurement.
{"formula": "SnTeSe", "space_group": "C2/m", "property": "electronic permittivity and Born charges", "method": {"name": "HSE06 perturbation theory, with the ions held, on the structure from r²SCAN+rVV10", "program": "dft", "known_error": "In our tests of HSE06 on 19 crystals without moments, the electronic permittivity was typically 2% from the measured one, and at worst 35% too low."}, "notes": ["The structure's stability wasn't tested in HSE06."], "caution": "Some of these results are doubtful; see the notes after them.", "structure": {"cell": {"a": 14.709, "b": 3.996, "c": 6.862, "beta": 118.46}, "sites": [["Sn", "4i", 0.2519, 0, 0.2457], ["Te", "4i", 0.1119, 0, 0.4384], ["Se", "4i", 0.3684, 0, 0.0366]], "relaxed_in": "r²SCAN+rVV10", "starting_structure": "a calculated one from the Alexandria database"}, "values": {"electronic_permittivity": null, "refractive_index": null, "principal_refractive_indices": null, "birefringence": null, "reflectance_below_the_gap": null, "electronic_polarisability_Å3_per_formula_unit": null, "electronic_permittivity_tensor": null, "born_charges_e": null}, "ground_state": {"method": "r²SCAN+rVV10", "program": "dft", "energy_above_hull_meV_per_atom": 40, "magnetic_order": "none"}, "notes_on_the_results": {"notes": ["The numbers that follow are only as calculated, and are too unsure to count as results. The response to a field didn't converge with the k-points of our usual mesh, and no finer one was run.", "Electronic permittivity ε∞, with the ions held: 11.54 along b, and from 8.96 to 11.72 in the plane of a and c, with a mean of 10.74. Well below the gap and above the vibrations, the mean gives a refractive index of 3.277, and the birefringence is 0.429. Light that passes straight through the layers has indices of 3.397 and 3.398, which differ by 0.002.", "Born charges in e, as means over directions: Sn +4.37 (principal values +2.26, +5.40 and +5.45), Te −2.07 (principal values −2.77, −2.36 and −1.08), Se −2.31 (principal values −3.06, −2.69 and −1.17).", "Where the gap without exact exchange is narrow or closed, as it is here, HSE06's electronic permittivity can be far off.", "Spin–orbit coupling closes the gap in r²SCAN+rVV10, so these values, which leave it out, may be far off.", "The remaining notes are on the crystal's structure and ground state.", "In r²SCAN+rVV10, a gap as narrow as this crystal's is often half the real one, or less.", "Spin–orbit coupling takes the ground state's density of states at the Fermi level from 0.00 to 0.06 per eV per atom."]}, "run_times": {"this_property": ["HSE06 single point (6 atoms, 48 k-points): 7 s on 16 vCPUs (AMD EPYC).", "HSE06 DFPT permittivity and Born charges with their ground state (6 atoms, 48 k-points): 12 min on 16 vCPUs (AMD EPYC).", "Together these used 3.2 vCPU-hours."]}}